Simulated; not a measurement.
{"formula": "BiMnO3", "space_group": "C2/c", "property": "the optical frequencies, with the atoms that move in each", "method": {"name": "lattice dynamics at Γ, starting from the crystal as relaxed in LDA", "program": "our DFT code", "run_in": "LDA", "as_run": ["Our DFT code calculated the vibrations at Γ by perturbation theory in LDA, for the relaxed crystal, in its magnetic order and averaged over that order's domains."], "in_general": "The harmonic frequencies at the zone centre of the primitive cell are calculated in the ground state's own method and magnetic order, for a metal or an insulator. They leave out the longitudinal shift, anharmonicity and the rest of the zone, so they can't show that a crystal is stable. Against 15 or more crystals' measurements, r²SCAN's and HSE06's highest frequency was typically 2 or 3% off, more if soft. Our DFT code gives the force constants, or VASP the forces on displaced atoms, from which our own scripts take them. The scripts impose the crystal's symmetry and the acoustic sum rule, and find the modes."}, "notes": ["Our DFT code calculated the vibrations at Γ by perturbation theory in LDA, for the relaxed crystal, in its magnetic order and averaged over that order's domains."], "structure": {"cell": {"a": 9.355, "b": 5.372, "c": 9.499, "beta": 108.12}, "sites": [["Bi", "8f", 0.1315, 0.2277, 0.6246], ["Mn", "4c", 0.25, 0.25, 0], ["Mn", "4e", 0, 0.2379, 0.25], ["O", "8f", 0.0894, 0.1961, 0.0841], ["O", "8f", 0.1561, 0.4633, 0.3813], ["O", "8f", 0.1496, 0.0354, 0.8416]], "relaxed_in": "LDA", "starting_structure": "a calculated one from the Materials Project"}, "values": {"lowest_optical_vibration_at_Γ_in_cm⁻¹": 56, "highest_vibration_at_Γ_without_the_longitudinal_shift_in_cm⁻¹": 554}, "notes_on_the_results": {"notes": ["Optical vibrations at Γ in cm⁻¹, each with the element that has the largest share of its kinetic energy: 56 (84% Bi), 65 (72% Bi), 66 (90% Bi), 68 (86% Bi), 84 (57% Bi), 86 (89% Bi), 88 (55% Bi), 89 (57% O), 96 (91% Bi), 97 (95% Bi), 103 (96% Bi), 124 (73% O), 133 (35% Bi), 176 (57% O), 190 (51% Mn), 199 (79% O), 209 (46% O), 210 (46% O), 232 (50% Mn), 242 (71% Mn), 249 (63% O), 252 (69% O), 258 (90% O), 266 (83% O), 269 (63% O), 280 (69% Mn), 284 (78% Mn), 296 (88% O), 298 (51% Mn), 298 (83% O), 306 (83% O), 324 (94% O), 329 (55% O), 331 (53% O), 338 (99% O), 352 (94% O), 359 (51% O), 363 (52% Mn), 368 (96% O), 375 (93% O), 378 (52% O), 390 (97% O), 391 (98% O), 419 (98% O), 428 (82% O), 430 (83% O), 431 (98% O), 453 (96% O), 463 (85% O), 463 (90% O), 501 (100% O), 503 (97% O), 524 (97% O), 527 (94% O), 541 (90% O), 545 (98% O), 554 (82% O). In a polar crystal these are the transverse frequencies.", "Each element's frequency in cm⁻¹, if one of its atoms moved in every primitive cell, all in step, with the other atoms held, as a root mean square over sites and directions: Bi 107, Mn 290 and O 372. The root mean square of all the frequencies at Γ, with the three acoustic ones as zero, is 320 cm⁻¹."]}, "run_times": {"this_calculation": ["Our DFT code, LDA DFPT Γ-point phonons with their ground state (20 atoms, 192 k-points, spin-polarised): 2.1 h on 16 vCPUs (Intel Xeon).", "Our DFT code, LDA DFPT Γ-point phonons with their ground state (20 atoms, 726 k-points, spin-polarised): 6.5 h on 32 vCPUs (AMD EPYC).", "Together these used 242 vCPU-hours."]}}